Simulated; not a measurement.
{"formula": "Mn2CrSe6", "space_group": "C2/m", "property": "relaxed structure and formation energy", "method": {"name": "r²SCAN+rVV10", "program": "dft", "known_error": "On layered crystals in our tests, it missed measured formation enthalpies by 0.08 eV per atom and volumes by 1.9% on average. Its competing phases and elements may have used any of our builds. Put on one zero, their energies agreed within 0.13 meV per atom in nine of ten, but about one magnetic run in fifty ended in another state."}, "notes": ["A learned potential took the relaxation's first steps, and DFT finished it. No distortion of lower symmetry was looked for, except any that an order of spins or orbitals brings, so the crystal may be unstable against one.", "The hull is built from a list of measured and predicted phases of these elements, in the same method. Most of those were relaxed by a learned potential and then loosely by DFT, which in a few left the potential's cell as it was.", "In our tests the cohesive energies of 22 transition metals missed by 0.4 eV per atom on average, and a compound carries its elements' errors in proportion.", "The states at the Fermi level are averaged over about 0.1 eV.", "A label such as Se1 counts that element's sites, in the structure's order.", "Our list of phases has no other structure of this formula, so none was compared.", "Without a U, r²SCAN+rVV10 can turn an insulating sulfide or selenide with moments into a metal, as r²SCAN did GaV₄S₈ in our tests, though most such metals had no gap in HSE06 either.", "r²SCAN+rVV10 can give a metal moments that are too large, or that the real one lacks, and can choose the wrong order."], "values": {"formation_energy_eV_per_atom": -0.682, "energy_above_hull_meV_per_atom": 7, "cohesive_energy_eV_per_atom": 3.67, "band_gap_eV": 0.0, "states_at_fermi_level_per_eV_per_atom": 0.27, "unenhanced_sommerfeld_coefficient_mJ_per_K2_per_mol_of_atoms": 0.63, "density_g_per_cm3": 5.51, "volume_Å3_per_atom": 21.28, "magnetic_order": "ferromagnetic", "kind_of_order_is_decided_in_this_method": true, "net_moment_μB_per_formula_unit": 8.24, "dimensions_of_bonding": 2, "is_polar": false, "nearest_neighbours_Å": {"Mn–Se": 2.46, "Cr–Se": 2.5}, "neighbours": {"Mn": "6 Se (1 at 2.46, 4 at 2.47 and 1 at 2.49 Å) [MnSe₆ octahedron]", "Cr": "6 Se at 2.50 Å [CrSe₆ octahedron]", "Se1": "2 Mn at 2.47 Å and 1 Cr at 2.50 Å", "Se2": "3 Mn (2 at 2.47 and 1 at 2.49 Å)", "Se3": "1 Mn at 2.46 Å and 2 Cr at 2.50 Å"}, "shortest_distances_of_other_pairs_Å": {"Mn–Cr": 3.51, "Mn–Mn": 3.52, "Cr–Cr": 3.52}, "lowest_mixture_of_other_formulas": [{"formula": "MnSe2", "space_group": "P-3m1", "share_of_atoms": 0.5, "formation_energy_eV_per_atom": -0.685, "structure_is_by_analogy": true}, {"formula": "MnCr2Se4", "space_group": "Fd-3m", "share_of_atoms": 0.389, "formation_energy_eV_per_atom": -0.891, "structure_is_by_analogy": true}, {"formula": "Se", "share_of_atoms": 0.111}], "energy_above_that_mixture_meV_per_atom": 7}, "structure": {"cell": {"a": 15.509, "b": 3.52, "c": 7.261, "beta": 104.95}, "sites": [["Mn", "4i", 0.3341, 0, 0.6675], ["Cr", "2a", 0, 0, 0], ["Se", "4i", 0.1669, 0, 0.0946], ["Se", "4i", 0.168, 0, 0.5726], ["Se", "4i", 0.4981, 0, 0.7542]], "relaxed_in": "r²SCAN+rVV10", "before_relaxation": {"source": "a calculated one from the Alexandria database", "space_group": "C2/m", "cell": {"a": 16.542, "b": 3.488, "c": 7.784, "beta": 111.03}, "sites": [["Mn", "4i", 0.3333, 0, 0.6679], ["Cr", "2a", 0, 0, 0], ["Se", "4i", 0.1622, 0, 0.1029], ["Se", "4i", 0.1722, 0, 0.5615], ["Se", "4i", 0.4925, 0, 0.7638]]}}, "notes_on_the_results": {"notes": ["Through its 6 Se, Mn shares edges with 4 Mn and 2 Cr. Through its 6 Se, Cr shares edges with 4 Mn and 2 Cr.", "The strongest bonds, judged by their lengths, form layers, and the shortest contact between those is Se–Se at 3.67 Å.", "The formation energy is relative to antiferromagnetic δ-Mn (lower in r²SCAN+rVV10 than its usual form), antiferromagnetic bcc Cr and trigonal Se.", "The MnSe₂ in the mixture lies 50 meV per atom below a measured form, which is in space group Pa-3 (COD 1010097).", "Its electrons could fill whole bands, but these overlap the next by at least 1.30 eV."]}, "run_times": {"relaxation_and_ground_state": ["The learned potential PET-OMat, first guess at the structure, which DFT may not use (9 atoms): 13 s on 4 vCPUs (AMD EPYC).", "r²SCAN+rVV10 single point (9 atoms, 60 k-points, spin-polarised): 17 s on 4 vCPUs (AMD EPYC).", "r²SCAN+rVV10 single point, 24 runs (spin-polarised, light settings): from 8 s (9 atoms, 270 k-points) to 35 s (36 atoms, 72 k-points) on 16 vCPUs, summing to 6.8 min.", "r²SCAN+rVV10 relaxation, 9 runs (spin-polarised): from 30 s (9 atoms, 192 k-points, 9 steps) to 2.0 min (36 atoms, 160 k-points, 2 steps) on 16 vCPUs (AMD EPYC), summing to 9.6 min.", "r²SCAN+rVV10 single point with band energies (9 atoms, 640 k-points, bands at 344 k-points, spin-polarised): 38 s on 16 vCPUs (AMD EPYC).", "Together these used 4.6 vCPU-hours."]}}